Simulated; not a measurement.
{"formula": "C4H4Li2O6", "space_group": "C2", "property": "effective masses", "method": {"name": "r²SCAN+rVV10 without spin–orbit coupling or phonons, as the bare bands' conductivity masses, averaged over each edge's carriers at 300 K", "program": "The DFT code and BoltzTraP2 26.3.1"}, "notes": ["A carrier's mass is the harmonic mean over directions.", "The distance to the next band is the least at one k-point, among the states within 0.1 eV of the edge.", "Values are capped at 50 mₑ. A heavier mass is only rough, and the interpolation's noise can make it far too light.", "Coordinates of k are in the reciprocal axes of the conventional cell.", "The remaining notes are on the crystal's structure and ground state.", "Another structure of this formula may hold other molecules, as an isomer does, and then isn't a form of the same compound.", "The gap in r²SCAN+rVV10 is typically 20 to 30% too narrow, by our tests."], "caution": "Some of these results are doubtful; see the notes after them.", "structure": {"cell": {"a": 14.955, "b": 4.965, "c": 10.371, "beta": 131.88}, "sites": [["Li", "4c", 0.1752, 0, 0.4213], ["Li", "4c", 0.1811, 0.1329, 0.947], ["H", "4c", 0.0091, 0.1126, 0.6198], ["H", "4c", 0.0858, 0.5562, 0.9906], ["H", "4c", 0.0901, 0.5823, 0.4973], ["H", "4c", 0.1076, 0.0209, 0.1117], ["C", "4c", 0.0163, 0.724, 0.442], ["C", "4c", 0.0689, 0.4095, 0.0508], ["C", "4c", 0.0906, 0.6198, 0.7386], ["C", "4c", 0.1364, 0.5105, 0.2337], ["O", "4c", 0.0568, 0.9796, 0.4427], ["O", "4c", 0.1052, 0.1563, 0.0398], ["O", "4c", 0.1066, 0.3689, 0.7535], ["O", "4c", 0.1344, 0.7611, 0.2483], ["O", "4c", 0.1583, 0.7827, 0.8615], ["O", "4c", 0.1861, 0.346, 0.3568]], "relaxed_in": "r²SCAN+rVV10", "starting_structure": "a measured one from the Crystallography Open Database"}, "values": {"electron_mass_mₑ": 4.5, "electron_masses_by_direction_mₑ": {"at 7° from the normal to the ab plane": 2.1, "along b": 7.7, "at 7° from a": 20}, "electron_density_of_states_mass_mₑ": 5.5, "effective_density_of_conduction_states_at_300_K_per_cm3": 3.2e+20, "conduction_bottom_at": "Γ", "distance_to_the_next_conduction_band_eV": 0.01, "hole_mass_mₑ": 3.6, "hole_masses_by_direction_mₑ": {"at 3° from the normal to the ab plane": 1.6, "along b": 4.9, "at 3° from a": "over 50"}, "hole_density_of_states_mass_mₑ": 6.7, "effective_density_of_valence_states_at_300_K_per_cm3": 4.3e+20, "valence_top_at": "zone-boundary point k = (1, 0, 0)", "distance_to_the_next_valence_band_eV": 0.02}, "ground_state": {"method": "r²SCAN+rVV10", "program": "dft", "energy_above_hull_meV_per_atom": 131, "magnetic_order": "none"}, "notes_on_the_results": {"notes": ["Holes, whose edge lies at the zone-boundary point k = (1, 0, 0): 1.61 mₑ at 3° from the normal to the ab plane, 4.90 along b and 110 at 3° from a, with a harmonic mean of 3.60. Their density-of-states mass, with all bands and valleys, is 6.67 mₑ. At the edge's own wavevector, the next band lies 0.07 eV lower. Among the states within 0.1 eV of the edge, that vertical distance falls to about 0.02 eV.", "HSE06 puts the valence top at zone-boundary point k = (0, 0, 0.5), so the holes' masses may differ from these.", "The remaining notes are on the crystal's structure and ground state.", "Another structure of this formula, a measured one (COD 4508049) in space group P2_1/c, lies 6 meV per atom below the crystal."], "on_the_method": {"known_error": "We have no test on bands as narrow as its electrons' and holes', whose masses depend strongly on the functional, and whose real carriers often hop as small polarons."}}, "run_times": {"this_property": ["r²SCAN+rVV10 single point with band energies, 6 runs (32 atoms, 40 k-points): from 9 s (bands at 1 k-point) to 52 s (bands at 320 k-points) on 16 vCPUs (AMD EPYC), summing to 3.0 min.", "BoltzTraP2, band interpolation and Boltzmann transport (32 atoms, 5 bands, 572 irreducible k-points): 5 s on 4 vCPUs (AMD EPYC).", "Together these used 48 vCPU-minutes."]}}